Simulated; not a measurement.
{"formula": "BaLaIO6", "space_group": "P312", "property": "band gap", "method": {"name": "HSE06, without phonons or spin–orbit coupling, but for the values that name the coupling", "program": "dft", "known_error": "In our tests on 150 semiconductors to which it gave 1 to 4 eV, HSE06 missed the measured gap by 0.3 eV on average, and was up to about 1 eV too narrow in ionic ones."}, "notes": ["The change that spin–orbit coupling makes to the gap is from HSE06 made self-consistent with it."], "values": {"band_gap_eV": 3.89, "gap_type": "direct", "valence_top_at": "Γ", "conduction_bottom_at": "Γ", "least_direct_gap_eV": 3.89, "band_gap_with_spin_orbit_eV": 3.89, "least_direct_gap_with_spin_orbit_eV": 3.89}, "structure": {"cell": {"a": 5.872, "c": 5.379}, "sites": [["Ba", "1a", 0, 0, 0], ["La", "1d", "1/3", "2/3", 0.5], ["I", "1f", "2/3", "1/3", 0.5], ["O", "6l", 0.4054, 0.0649, 0.6996]], "relaxed_in": "r²SCAN", "starting_structure": "a calculated one from the Alexandria database"}, "ground_state": {"method": "r²SCAN", "program": "dft", "energy_above_hull_meV_per_atom": 93, "band_gap_eV": 2.8, "band_gap_with_spin_orbit_eV": 2.8, "magnetic_order": "none"}, "run_times": {"this_property": ["HSE06 single point with band energies (9 atoms, 80 k-points, bands at 3 k-points): 21 s on 16 vCPUs (Intel Xeon).", "HSE06 single point (9 atoms, 3×3×3 k-mesh): 13 s on 16 vCPUs (Intel Xeon).", "HSE06+SOC single point (9 atoms, 3×3×3 k-mesh): 35 s on 16 vCPUs (Intel Xeon).", "Together these used 18 vCPU-minutes."]}}